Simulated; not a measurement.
{"formula": "VCoB2", "space_group": "Pnma", "property": "optical response and colour of a metal", "method": {"name": "r²SCAN", "program": "dft", "known_error": "In our tests on 21 metals, its reflectance near 633 nm missed the measured one by 4 percentage points in the median, but by 19 to 28 in copper, TiN and AuAl₂, and in an earlier test by 38 in VN."}, "notes": ["The spectrum is that of independent particles, without local fields or spin–orbit coupling. The free electrons' damping isn't calculated, but taken as 0.1 eV. The transitions between bands are smeared by 0.1 eV, and their lifetimes, which would smooth peaks and dips, are left out.", "A reflectance is a flat surface's at normal incidence, and the colour is that of its mirror reflection in daylight. They and ε are means over polarisations. The film is free-standing and has that mean ε, and the sunlight is AM1.5G. The sphere is far smaller than the wavelength, and a value for a range is a mean over photon energy.", "The lowest plasmon is taken as the first energy at which ε₁ rises through zero with an ε₂ under 2, or under 5 if that zero is sharp. The strongest peak of energy loss can lie far higher. Over 8 eV ε₁ often grazes zero, so the plasmon can be many eV wide, and another zero could have counted. Its energy hasn't been tested against measurement.", "The remaining notes are on the crystal's structure and ground state.", "r²SCAN puts the magnetic metals Cr, Fe and Co too low in energy beside many of their compounds, so one that has been made can seem unstable, most of all where that element is among its competing phases."], "values": {"unscreened_plasma_energy_of_free_electrons_eV": 2.19, "least_unscreened_plasma_energy_over_polarisations_eV": 1.76, "polarisation_of_plasmon_and_onset": "along b", "lowest_plasmon_eV": 23.9, "interband_onset_eV": null, "reflectance_percent": {"450 nm": 48, "550 nm": 53, "633 nm": 56, "650 nm": 56}, "permittivity_at_633_nm": {"ε1": -0.74, "ε2": 22}, "interband_ε2": {"0.5 eV": 88, "0.75 eV": 71, "1 eV": 57, "1.25 eV": 39, "1.5 eV": 30, "2 eV": 21, "3 eV": 16, "5 eV": 9.1}, "plasmonic_quality_−ε1/ε2_at_633_nm": 0.03, "colour_CIELAB": {"L*": 78, "a*": 1, "b*": 4, "C*": 4}, "sunlight_absorbed_by_an_opaque_piece_percent": 41, "daylight_through_a_10_nm_film_percent": 23, "width_of_hyperbolic_range_eV": 0.0, "absorption_of_a_small_sphere_in_water_um2_per_um3": {"400 to 700 nm": 14, "700 to 1350 nm": 4.5}, "mean_interband_ε2_from_800_to_2500_nm": 56}, "structure": {"cell": {"a": 5.733, "b": 3.027, "c": 7.822}, "sites": [["V", "4c", 0.1331, 0.25, 0.1283], ["Co", "4c", 0.487, 0.25, 0.8845], ["B", "4c", 0.1529, 0.25, 0.8325], ["B", "4c", 0.2413, 0.25, 0.4256]], "relaxed_in": "r²SCAN", "starting_structure": "a calculated one from the Alexandria database"}, "ground_state": {"method": "r²SCAN", "program": "dft", "energy_above_hull_meV_per_atom": 111, "magnetic_order": "none"}, "notes_on_the_results": {"notes": ["The free electrons' plasma energy is 2.19 eV (1.8 along a, 2.6 along b and 2.2 along c). The plasmon is given for light polarised along b, where the crystal conducts best. That polarisation's ε₁ first rises through zero at 0.37 eV, but with an ε₂ of 106 that is too damped to count as a plasmon. The lowest zero that is sharp, or has little loss, is the plasmon at 23.90 eV.", "For light polarised along b, the ε₂ of the transitions between bands is already over 1 at 0.3 eV, the lowest energy that is looked at, so no onset is given. A clear window, in which it stays under 1 just above the plasmon, is looked for only where the plasmon lies under 5 eV.", "At 633 nm, by axis, ε is −5.0 + 27i along a, −2.0 + 20i along b and 4.8 + 20i along c. Depending on the polarisation, it reflects 62% along a, 55% along b and 50% along c, a contrast of 12 points.", "The absorption of a small sphere of it in water has no strong, clear peak between 0.5 and 5 eV, but rises to 53 μm² per μm³ by 5 eV. The sphere's plasmon needs ε₁ near −3.5 and a small ε₂.", "From 1.65 eV to 2.87 eV, ε₁ is negative for one polarisation and positive for another, and that is the widest of several such stretches. But to count as hyperbolic it has to be larger in size than ε₂ in both, and no such range is 0.05 eV wide. Within that stretch it comes nearest at 2.00 eV, where ε is −4.9 + 25i along a, −2.3 + 19i along b and 4.9 + 20i along c."]}, "run_times": {"this_property": ["r²SCAN single point with independent-particle optics (16 atoms, 440 k-points, 220-point k-mesh for the optics, 163 bands, k·p interpolation between the k-points): 3.7 min on 4 vCPUs (Intel Xeon)."]}}